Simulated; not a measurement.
{"what": "The least recoil energy that knocks HfF₅ off a surface, as in sputtering and in the ion step of plasma atomic layer etching", "surface": "a rearranged form of amorphous HfO₂ with F, then modified (O replaced by 2 F: 4 in the cell, or 3.3 per nm²)", "kick": "It's given to the group HfF₅, led by its Hf, with ligands that it shared with its neighbours, along the outward normal. All its atoms get the same velocity, whereas a real collision usually hits one. Of a recoil of the Hf alone, only 65% would be the motion of the group as a whole, so its threshold could be quite different.", "series": "Other records change the material, its ending, the modifier, its coverage, the kicked atoms or the angle.", "method": "Born–Oppenheimer molecular dynamics in plane-wave PAW DFT, with r²SCAN in VASP, a cutoff of 400 eV and no dipole correction. It has Γ alone, Gaussian smearing of 0.08 eV, whose free energy it follows, and the PAW files F, H, Hf_pv and O.", "search": "The kicked atoms are given one common velocity, and the rest start still, at 0 K. Velocity Verlet moves them on VASP's forces, with no thermostat and a time step that keeps each move under about 0.1 Å. As bonds stretch, the electrons are solved again from spin-polarised starts, and a lower state is taken. A trial near the threshold then goes back to about where that state became the lower. The energy that it still gains is added to the outward motion of the kicked atoms and their ligands. A trial ends once the leading atom has turned back, or has come clear, with whatever it carries, by 2.5 Å more than the covalent radii's sum and at least 4 Å, or by 0.8 Å less once it's over the whole slab and pulled by under 0.2 eV/Å. One that does neither in 1.6 ps or 700 steps, or that nears the slab's next image, counts as not leaving. One that is clear counts as leaving if it has energy to spare. That is its kinetic energy along the normal, less the binding that remains and the numerical drift of the total energy, of which a hot molecule, or one with atoms that weren't kicked, is charged only its rise's share. The binding comes from the slab and the fragment calculated apart, each neutral and as it stands. Kicks are tried until one that takes it off and one that doesn't lie within 6%. That assumes that a stronger kick never does less, which can fail where the atom runs into others or can take them with it. Where that seemed likely, a weaker kick was tried too.", "limits": "This is one site and one direction, and counts only the first flight. What leaves is taken to be neutral, and the electrons stay in their lowest state that was found. Their total spin is free to change, which a real flight may be too quick for, and would then cost more. There are no vibrations, which would spread the threshold, and no spin–orbit coupling, which would lower it for a heavy open-shell atom. It isn't the ion energy at which sputtering begins, since an ion passes on only part of its energy, and that has to be turned outwards.", "check_against_measurements": "Three thresholds in r²SCAN were checked against electron-beam damage. A threshold's largest part is the energy to free an atom, which was checked by 24 elements' cohesive energies, without zero-point or spin–orbit terms. In r²SCAN those are a mean of 0.36 eV (6%) off, and the differences between elements 0.51 eV (25%), of which 94% have the right sign. The three thresholds meet the marks that were set beforehand, and those differences miss theirs, of 20%. Neither check has a surface of this sort, so it's unchecked.", "slab": "Hf₂₈F₁₆H₆O₅₁, over 119 Å². The slab was cut from a glass that the learned potential PET-MAD-S 1.6 quenched from the melt, and that r²SCAN+rVV10 relaxed to zero stress. Its lower part is held, and carries three split water molecules. That potential placed the water, and annealed the slab, and r²SCAN+rVV10 then chose among several forms. The top's F atoms took the places of the hydroxyls from four split water molecules. This is one patch of 1.2 nm² of one glass, whose sites differ from each other and from other patches'. All that, and any count in its name, describes the surface as it was first made. A further search with nothing added, on learned potentials and then in DFT, found a rearranged form, which is the start here. Its energy against the first, in eV a cell, is -0.29 in r²SCAN+rVV10, -0.28 in RPBE and -0.23 in rev-vdW-DF2. Back bonds broken: 5 Hf–F and 4 Hf–O. New ones: 3 Hf–O and 4 Hf–F. A real surface needn't have this form. The modified layer is the lowest, in r²SCAN+rVV10 in our DFT code, of those that learned potentials proposed after 7,514 trial structures. A plasma leaves a layer that is less ordered, and often thicker. Its lattice is r²SCAN+rVV10's, from our DFT code. Its free atoms were relaxed in r²SCAN in VASP, to a largest force of 0.03 eV/Å.", "threshold_in_r²SCAN": {"eV": 15.7, "between_eV": [15.16, 15.99], "found": "where the spare energy vanishes, by interpolation", "the_Hf_leaves_just_above_it_as": "HfF₅", "ratio_to_the_frozen_removal_energy": 1.08}, "doubts": ["Some of these results are doubtful; see the notes after them."], "the_kicked_atoms": {"about": "In r²SCAN, before the kick. Bonds are judged by distance, up to 1.25 times the covalent radii's sum, but none is counted between a compound's cations, and only one for an H on a non-metal. Bader's charges scatter by about 0.1 e between like atoms.", "kicked_mass_Da": 273.5, "depth_of_the_Hf_under_the_highest_atom_Å": 2.21, "bonds_to_the_rest_Å": {"Hf–O": [2.1], "Hf–F": [2.2], "F–Hf": [2.08, 2.08, 2.09, 2.1]}, "bonds_within_the_group_Å": {"Hf–F": [1.88, 2.03, 2.08, 2.16, 2.16]}, "Bader_charges_e": {"the_kicked_Hf": 2.8, "the_whole_group": -0.77, "mean_of_the_atoms_that_hold_it": {"F": -0.79, "Hf": 2.72, "O": -1.28}}, "the_slab's_gap_on_these_k_points_eV": 4.48}, "frozen_removal_energy": {"about": "The energy to take the kicked atoms far away with every atom frozen, theirs and the slab's, as single points on the r²SCAN structure. The slab and the free atoms are each neutral, and each the lowest that a few starting spins led to. The other methods start from r²SCAN's electronic states, and only rVV10 has long-range dispersion. Nothing relaxes, so it's more than a desorption energy.", "eV": {"r²SCAN": 14.56, "r²SCAN+rVV10": 15.12, "PBEsol": 13.56, "RPBE": 11.24, "HSE06": 14.49}, "the_methods": "agree that it costs energy", "spread_eV": 3.88, "spread_%_of_r²SCAN's": 26.7, "moments_in_r²SCAN_μB": {"free HfF₅": 1, "the slab that is left": 1.0}}, "trials_in_r²SCAN": [{"kick_eV": 9.8, "outcome": "the Hf turned back", "after_fs": 676, "steps_calculated": 231, "highest_rise_of_the_group's_centre_Å": 4.42, "drift_of_the_total_energy_%_of_the_kick": 11.5}, {"kick_eV": 15.16, "outcome": "HfF₅ comes clear, but would fall back", "after_fs": 296, "steps_calculated": 116, "highest_rise_of_the_group's_centre_Å": 6.06, "binding_that_remains_eV": 3.93, "spare_eV": -0.57, "drift_of_the_total_energy_%_of_the_kick": 4.7}, {"kick_eV": 15.99, "outcome": "HfF₅ leaves", "after_fs": 279, "steps_calculated": 109, "highest_rise_of_the_group's_centre_Å": 6.1, "binding_that_remains_eV": 3.83, "spare_eV": 0.28, "drift_of_the_total_energy_%_of_the_kick": 4.3}, {"kick_eV": 16.87, "outcome": "HfF₅ leaves", "after_fs": 286, "steps_calculated": 114, "highest_rise_of_the_group's_centre_Å": 6.54, "kinetic_energy_along_the_normal_eV": 5.21, "binding_that_remains_eV": 3.74, "spare_eV": 1.02, "drift_of_the_total_energy_%_of_the_kick": 4.1}, {"kick_eV": 20.69, "outcome": "HfF₅ leaves", "after_fs": 180, "steps_calculated": 82, "highest_rise_of_the_group's_centre_Å": 5.21, "kinetic_energy_along_the_normal_eV": 9.04, "binding_that_remains_eV": 3.52, "spare_eV": 5.05, "drift_of_the_total_energy_%_of_the_kick": 3.2}], "the_slowest_flight_that_left": {"about": "In r²SCAN, after the kick of 15.99 eV. The rise, the kinetic energy and the pull are along the normal, for the centre of mass of the kicked atoms with any ligands that hung on them, less any that have broken away. Their moment is that within the PAW spheres, which hold only part of it.", "columns": ["fs", "rise_Å", "kinetic_energy_eV", "the_cell's_potential_energy_eV", "pull_back_eV_per_Å", "moment_μB"], "rows": [[15.97, 0.52, 13.87, 1.89, 5.82, 0.0], [32.35, 1.01, 11.22, 3.52, 4.71, 0.0], [53.14, 1.56, 9.1, 4.22, 3.15, 0.0], [72.81, 2.04, 7.8, 5.82, 2.3, 0.0], [93.38, 2.51, 6.91, 7.63, 1.49, 0.0], [117.95, 3.04, 6.22, 7.01, 1.36, 0.0], [141.78, 3.52, 5.65, 7.6, 0.97, 0.0], [167.52, 4.03, 5.31, 8.79, 0.5, 0.0], [194.36, 5.11, 8.71, 0.34, 0.0], [221.36, 5.05, 4.91, 7.92, 0.42, 0.0], [248.36, 5.55, 4.71, 9.43, 0.39, 0.0], [274.94, 6.03, 4.55, 8.43, 0.3, 0.0]], "hardest_pull_eV_per_Å": 5.83, "at_a_rise_of_Å": 0.61, "as_HfF₅_comes_clear": {"angle_from_the_normal_deg": 8, "kinetic_energy_of_its_sideways_motion_eV": 0.1, "kinetic_energy_of_its_rotation_and_vibration_eV": 2.31, "kinetic_energy_of_the_slab_eV": 1.33, "largest_move_of_an_atom_of_the_slab_Å": 1.7}}, "tests_of_the_method": {"The frozen removal energy in r²SCAN on a shifted 2×2 mesh": {"eV": 14.58, "difference_eV": 0.02, "difference_%": 0.1}}, "structure": {"about": "In Å, with atoms counted from 0.", "cell": [[11.045, 0.0, 0.0], [-0.301, 10.819, 0.0], [0.0, 0.0, 26.7]], "symbols": ["O", "O", "O", "Hf", "Hf", "O", "O", "O", "Hf", "O", "Hf", "Hf", "O", "O", "O", "O", "O", "Hf", "O", "Hf", "Hf", "O", "O", "O", "O", "O", "O", "Hf", "O", "O", "Hf", "O", "Hf", "Hf", "O", "Hf", "O", "O", "O", "Hf", "O", "H", "H", "O", "H", "H", "O", "H", "H", "O", "Hf", "O", "O", "O", "O", "O", "Hf", "Hf", "O", "Hf", "O", "O", "Hf", "O", "O", "O", "O", "Hf", "O", "Hf", "O", "Hf", "O", "O", "Hf", "Hf", "Hf", "Hf", "O", "O", "Hf", "O", "F", "O", "Hf", "F", "F", "F", "F", "F", "F", "F", "F", "F", "F", "O", "F", "F", "F", "F", "F"], "positions": [[4.261, 1.958, 4.916], [9.528, 8.735, 4.066], [10.165, 4.413, 4.75], [1.026, 4.792, 4.981], [-0.088, 9.996, 4.558], [4.146, 7.474, 2.655], [6.901, 8.256, 4.61], [1.971, 3.436, 3.627], [3.057, 7.979, 4.209], [5.046, 4.194, 6.951], [2.333, 1.742, 4.914], [5.618, 2.347, 6.356], [9.872, 0.572, 5.287], [7.57, 2.533, 5.751], [1.544, 9.102, 3.87], [0.983, 5.385, 6.872], [2.018, 6.307, 4.3], [8.725, 8.243, 5.782], [9.403, 6.454, 6.39], [8.717, 4.309, 6.109], [5.617, 9.168, 6.042], [10.53, 9.066, 6.431], [4.279, 2.08, 8.061], [5.564, 0.263, 6.567], [1.72, 0.124, 5.932], [3.958, 7.954, 6.117], [6.887, 7.56, 6.973], [8.797, 1.012, 6.78], [7.66, 9.826, 6.836], [9.74, 2.813, 7.216], [-0.152, 6.857, 7.828], [7.726, 4.499, 7.956], [0.732, 10.249, 7.7], [0.517, 3.438, 7.92], [1.548, 3.061, 6.13], [6.206, 5.764, 7.69], [1.466, 8.172, 7.661], [6.846, 1.814, 8.203], [5.192, 9.052, 8.168], [3.387, 7.977, 8.179], [6.962, 5.309, 5.578], [6.879, 6.044, 4.958], [6.892, 8.544, 3.691], [1.034, 0.885, 3.479], [0.503, 1.544, 3.021], [2.618, 3.776, 3.006], [4.565, 9.685, 4.312], [4.377, 10.627, 4.22], [3.936, 6.808, 2.0], [4.232, 6.129, 8.345], [4.067, 3.954, 8.799], [9.394, 8.093, 8.788], [10.029, 0.209, 8.208], [10.338, 5.018, 8.622], [5.768, 4.181, 9.701], [2.826, 10.171, 8.551], [5.177, 0.296, 8.684], [7.356, 8.704, 8.779], [1.036, 1.537, 8.377], [7.495, 3.171, 9.545], [0.128, 3.144, 10.257], [0.428, 6.856, 9.897], [4.688, 5.241, 12.832], [6.831, 6.797, 9.419], [0.457, 9.861, 9.684], [4.302, 0.459, 10.521], [6.681, 10.439, 9.56], [10.772, 1.057, 9.981], [8.398, 4.701, 10.651], [10.408, 5.108, 10.598], [8.815, 1.724, 10.263], [2.273, 10.141, 10.687], [7.932, 8.609, 10.913], [3.009, 8.133, 10.21], [10.169, 8.537, 10.725], [7.527, 6.508, 11.247], [7.992, 0.097, 11.309], [4.866, 1.095, 12.442], [9.641, 10.434, 11.259], [1.062, 5.074, 11.7], [1.645, 3.0, 11.882], [9.522, 6.748, 11.606], [3.507, -0.584, 12.547], [0.94, 8.55, 11.842], [1.957, 6.926, 11.404], [3.194, 6.779, 13.028], [3.038, 1.837, 12.932], [5.615, 6.986, 11.994], [4.941, 5.535, 14.656], [6.188, -0.492, 12.186], [6.79, 5.13, 12.649], [2.087, 4.399, 8.904], [5.156, 3.225, 12.66], [3.317, 3.045, 10.566], [3.673, 5.529, 10.97], [1.163, 11.864, 11.131], [6.443, 1.821, 11.09], [8.101, 0.992, 12.999], [2.941, 4.225, 13.113], [5.275, 0.833, 14.259], [0.242, 2.757, 13.126]], "held_atoms": [0, 1, 2, 3, 4, 5, 6, 7, 8, 9, 10, 11, 12, 13, 14, 15, 16, 17, 18, 19, 20, 21, 22, 23, 24, 25, 26, 27, 28, 29, 30, 31, 32, 33, 34, 35, 36, 37, 38, 39, 40, 41, 42, 43, 44, 45, 46, 47, 48], "kicked_atoms": [77, 99, 86, 89, 92, 82], "direction_of_the_kick": [0, 0, 1], "moves_of_over_0.2_Å_by_the_end_of_the_trial_at_15.99_eV": {"O 60": [0.13, -0.03, 0.22], "Hf 62": [-0.04, 0.28, 0.47], "O 65": [0.14, -0.43, 0.0], "O 70": [0.12, 0.21, -0.03], "O 72": [0.01, -0.23, -0.02], "Hf 76": [-0.1, 0.34, -0.17], "Hf 77": [-0.53, 0.34, 6.32], "Hf 80": [0.31, -0.02, -0.12], "F 82": [0.84, 0.19, 6.91], "F 85": [-0.06, 0.11, 0.34], "F 86": [0.74, -1.55, 4.21], "F 87": [0.28, 0.15, 0.66], "F 88": [0.35, -0.43, 0.32], "F 89": [-0.05, 1.74, 6.11], "F 90": [-0.49, -0.27, -0.31], "F 92": [-1.45, -0.37, 4.87], "F 93": [0.27, 0.04, 0.05], "F 94": [0.17, 0.23, 0.3], "O 95": [0.24, 0.02, -0.03], "F 96": [0.07, 0.2, -0.12], "F 97": [-1.26, -1.08, -0.36], "F 98": [0.38, -0.19, -0.01], "F 99": [-0.98, 1.22, 6.33], "F 100": [0.92, -0.22, 0.25]}}, "notes_on_the_results": {"doubts": ["At 15.99 eV, HfF₅ came clear with no moment, though it has an odd number of electrons when neutral. So it's probably an ion there, and the binding that remains, 3.83 eV (24% of the kick), includes the cost of making it neutral. As an ion, it may leave after a weaker kick."]}, "run_times": ["r²SCAN relaxation in VASP (101 atoms): 491 s on 32 vCPUs (AMD EPYC).", "single point in VASP (r²SCAN), 8 runs (95 to 101 atoms): 95 to 1,488 s each on 32 vCPUs (AMD EPYC, Intel Xeon).", "single points of a free atom or molecule in VASP, in several spin states (r²SCAN), 5 runs (6 atoms): 403 to 560 s each on 16 vCPUs (AMD EPYC, Intel Xeon).", "a leg of a r²SCAN trajectory in VASP, 13 runs (101 atoms): 374 to 4,871 s each on 32 vCPUs (Intel Xeon).", "single points in VASP (r²SCAN, r²SCAN+rVV10, PBEsol, RPBE), 2 runs (95 to 101 atoms): 240 to 431 s each on 32 vCPUs (AMD EPYC, Intel Xeon).", "single points of a free atom or molecule in VASP, in several spin states (r²SCAN, r²SCAN+rVV10, PBEsol, RPBE) (6 atoms): 713 s on 16 vCPUs (AMD EPYC).", "r²SCAN single point in VASP, with Bader's charges by critic2 (101 atoms): 127 s on 32 vCPUs (AMD EPYC).", "single points in VASP (r²SCAN, HSE06), 2 runs (95 to 101 atoms): 777 to 1,156 s each on 32 vCPUs (AMD EPYC, Intel Xeon).", "single points of a free atom or molecule in VASP, in several spin states (r²SCAN, HSE06) (6 atoms): 824 s on 16 vCPUs (AMD EPYC)."]}